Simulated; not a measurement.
{"step": "HCHO* → CH2* + O*", "face": "NiAl(110)", "about": "Part of a network of reactions for the thermal atomic layer deposition of NiAl on itself. The slab was cut from the crystal at rev-vdW-DF2's lattice (a = 2.881 Å), and is 6.2 Å thick, with its lowest 50% of atoms held and Al and Ni outermost. In rev-vdW-DF2 it had the lowest surface energy of 8 endings of 5 low-index faces that aren't polar, each in its smallest cell, at chemical potentials midway between those of the film's equilibria with its two neighbouring solids. In rev-vdW-DF2's tests of this slab with Cl, CO and an adatom, a finer k-mesh than the energies' moved an energy of adsorption by up to 0.02 eV (1.2%), a wider cell (where the site was the same) by 0.01 eV (1.1%), and more held layers by 0.04 eV (2.9%), where the percentages are of those energies' mean size.", "method": "Plane-wave PAW DFT in our DFT code. rev-vdW-DF2 made the structures and vibrations, from starts that learned potentials proposed, and r²SCAN+rVV10, optB88-vdW and RPBE are single points on those structures. optB88-vdW is close kin to rev-vdW-DF2, so their agreement shows little, and RPBE has no dispersion, so it binds large fragments too weakly. A star marks what is adsorbed. Each fragment is alone in its cell on a clean face, where a film that grows is crowded and rough. Energies are electronic, with no zero-point energy unless they say so. The slab is Al32Ni32, with its lowest 32 atoms held, in a cell of 0.94 nm² by 22.5 Å, with a dipole correction. Its k-mesh is 2×2 shifted for structures and 3×3 for energies, which are extrapolated from a Gaussian smearing of 0.2 eV. Each energy had a search for lower electronic states. rev-vdW-DF2's also tested for a magnet, and the other methods have spin only where it found one. Wavenumbers are with the slab held still, so by the reduced mass the stretch of a bond to one of its atoms is too low, by up to about half where that atom is much the lighter. Reactants and products are each at their lowest found, and apart, from runs that aren't among those timed here. Free molecules and solids were relaxed in rev-vdW-DF2 too, in cells and meshes of their own, and each method has one cutoff for them and the slab. Atoms count as bonded within 1.22 times the sum of their covalent radii plus 0.1 Å, and hollows of different stacking aren't told apart.", "search": "The learned potential PET-MAD began 18 scans and 40 guesses with the bonds half made, and refined the lowest, which it also tried at 24 other places. Another learned potential climbed from 32 copies of the lowest tops. DFT tried 2 of the lowest paths, and a lower one may exist. Moves between sites and conformers are taken to be faster than the step. One calculator jumped between all these structures, which is the likely cause of any warning on its trajectory's energy.", "known_errors": ["Against 15 barriers of small molecules on Ru, Rh, Ir and NiAl, derived from measurements (three are those of functionals that match molecular beams, one of them RPBE), the mean absolute error was 0.41 eV (46% of the mean size) in rev-vdW-DF2, 0.50 (55%) in r²SCAN+rVV10, 0.35 (39%) in optB88-vdW and 0.16 (18%) in RPBE. On average rev-vdW-DF2 put the 7 from the gas 0.56 eV (77%) too low, the 5 splittings on the surface 0.29 eV (31%) too low and the 3 recombinations 0.28 eV (22%) too high. In rev-vdW-DF2, 29 differences between them of over 0.2 eV (0.87 on average) were 58% off, and 86% had the right sign. So rev-vdW-DF2 missed our pass mark (0.2 eV and 25%, with differences under 50% off and 85% right in sign). RPBE met it. Trends between faces are barely tested. No measured case had a halogen, a precursor or a large ligand, or was on Mo or a silicide.", "A random 162 steps were searched again on PET-MAD alone, about three times as hard and from another seed. In rev-vdW-DF2 its top was over 0.1 eV lower (about 14% of a typical barrier) in 24, and that much higher in 11. Only 10 of the lower ones were converged saddles that lead to the products, and those were at most 0.5 eV lower.", "As a test of the program alone, VASP made r²SCAN+rVV10 single points on the same structures for 1099 steps of smaller fragments without spin. Its barriers differed from our DFT code's by a mean 0.004 eV (0.6% of their mean size), and by at most 0.03."], "outcome": "The top is a saddle that was converged on DFT's forces, with a negative curvature along its mode. DFT relaxations from its two sides gave the structures before and after it. Those could stop at 0.05 eV/Å, so either may be a shelf and no true minimum.", "top_above_the_reactants_eV": {"rev-vdW-DF2": 0.68, "r²SCAN+rVV10": 0.65, "optB88-vdW": 0.65, "RPBE": 0.7, "range": "0.05 eV, 7% of their mean size (0.03 eV without RPBE)"}, "top_above_the_free_molecule_eV": {"rev-vdW-DF2": -0.53, "r²SCAN+rVV10": -0.75, "optB88-vdW": -0.61, "RPBE": 0.28, "range": "1.03 eV, 190% of their mean size (0.22 eV without RPBE)", "signs": "differ, but only by RPBE's"}, "reaction_energy_eV": {"rev-vdW-DF2": -0.44, "r²SCAN+rVV10": -0.58, "optB88-vdW": -0.46, "RPBE": -0.33, "range": "0.25 eV, 55% of their mean size (0.14 eV without RPBE)", "signs": "agree"}, "rates": {"about": "By transition-state theory, at kT/h over the highest in free energy of the top and the two sides, with no tunnelling, diffusion or count of equivalent paths. Where two fragments meet, a constant is per site, and is to be multiplied by both coverages. The adsorbate's atoms vibrate harmonically on a rigid slab, with imaginary modes and those under 50 cm⁻¹ raised to that, which understates the entropy of what is loosely bound.", "°C": [200, 300, 400], "forward": {"rev-vdW-DF2_zero_point_change_to_the_top_eV": -0.08, "rev-vdW-DF2_prefactor_over_the_top_at_300_°C_per_s": "1.1e+13", "log10_rate_constant_per_s": {"rev-vdW-DF2": [6.6, 7.8, 8.6], "r²SCAN+rVV10": [6.9, 8.1, 8.9], "optB88-vdW": [7.0, 8.1, 8.9], "RPBE": [6.4, 7.6, 8.5], "range": [0.6, 0.5, 0.4], "range_without_RPBE": [0.4, 0.3, 0.3]}}, "backward": {"rev-vdW-DF2_zero_point_change_to_the_top_eV": 0.03, "rev-vdW-DF2_prefactor_over_the_top_at_300_°C_per_s": "8.8e+12", "log10_rate_constant_per_s": {"rev-vdW-DF2": [0.6, 2.8, 4.3], "r²SCAN+rVV10": [-0.5, 1.8, 3.5], "optB88-vdW": [0.7, 2.9, 4.4], "RPBE": [1.6, 3.6, 5.0], "range": [2.1, 1.8, 1.5], "range_without_RPBE": [1.2, 1.1, 0.9]}}, "from_the_gas": {"about": "Of an ideal gas that is trapped at every collision, and then either leaves or takes this step, on 15 sites a nm².", "collisions_per_site_and_s_at_10_Pa": [15000.0, 13000.0, 12000.0], "log10_chance_per_collision": {"rev-vdW-DF2": [0.0, -0.1, -0.4], "r²SCAN+rVV10": [0.0, 0.0, 0.0], "optB88-vdW": [0.0, 0.0, -0.1], "RPBE": [-7.3, -6.7, -6.2], "range": [7.3, 6.7, 6.2], "range_without_RPBE": [0.0, 0.1, 0.4]}}}, "in_rev-vdW-DF2": {"apart": {"HCHO*": "C to 1 Ni; O to 2 Al", "CH2*": "C to 1 Al and 2 Ni", "O*": "O to 2 Al and 1 Ni"}, "along_the_path": {"before": {"eV_against_the_top_on_the_structures_mesh": -0.67, "parting_C1–O4_Å": 1.46, "bonded": "C to 1 Ni; O to 2 Al"}, "top": {"eV_against_the_top_on_the_structures_mesh": 0.0, "parting_C1–O4_Å": 2.08, "bonded": "C to 1 Ni; O to 2 Al and 1 Ni"}, "after": {"eV_against_the_top_on_the_structures_mesh": -1.18, "parting_C1–O4_Å": 3.89, "bonded": "C to 2 Al and 1 Ni; O to 2 Al and 1 Ni"}}, "at_the_top": {"bonds_to_the_slab_Å": {"C1–Ni(s)": [1.85], "O4–Al(s)": [1.84, 1.84], "O4–Ni(s)": [2.18]}, "own_bonds_Å": {"C1–H2": 1.1, "C1–H3": 1.1}, "bader_charge_e": -1.55, "bader_charges_e": {"C1": -0.21, "H2": 0.04, "H3": 0.04, "O4": -1.43}, "work_function_eV": {"clean": 4.89, "with_it": 4.64}, "d_band_centre_of_the_bonded_atoms_when_clean_eV": -1.53, "largest_move_of_a_slab_atom_Å": 0.27, "wavenumbers_cm-1": "322i 146 172 429 452 539 610 649 934 1355 2961 3039", "structure_Å": "C1 0.00 0.00 1.70; H2 -0.60 -0.68 2.32; H3 0.43 0.80 2.31; O4 -1.63 1.14 1.09; Ni(s) 0.50 -0.36 -0.05; Al(s) -2.17 -0.26 0.02; Al(s) -0.49 2.12 0.02; Ni(s) -3.10 2.18 -0.14"}}, "notes": ["No barrier was sought between the gas and its adsorbed state."], "run_times": ["a search for a fragment's poses with the learned potential PET-MAD (68 atoms): 143 s on 16 vCPUs (AMD EPYC).", "a search for a step's saddles with the learned potential PET-MAD (68 atoms): 603 s on 16 vCPUs (AMD EPYC).", "rev-vdW-DF2 search for a saddle and its ends in our DFT code, with the learned potential PET-MAD choosing the steps (68 atoms): 451 s on 16 vCPUs (AMD EPYC).", "rev-vdW-DF2 relaxation of a slab in our DFT code (64 atoms): 23 s on 16 vCPUs (AMD EPYC).", "rev-vdW-DF2 single point on a slab in our DFT code, with a search for lower electronic states, 3 runs (64 to 68 atoms): 11 to 240 s each on 16 vCPUs (AMD EPYC).", "r²SCAN+rVV10 single point on a slab in our DFT code, with a search for lower electronic states, 2 runs (64 to 68 atoms): 71 to 115 s each on 16 vCPUs (AMD EPYC).", "optB88-vdW single point on a slab in our DFT code, with a search for lower electronic states, 2 runs (64 to 68 atoms): 18 to 42 s each on 16 vCPUs (AMD EPYC).", "RPBE single point on a slab in our DFT code, with a search for lower electronic states, 2 runs (64 to 68 atoms): 17 to 37 s each on 16 vCPUs (AMD EPYC).", "searches for saddles and their ends with a learned potential, and not DFT (68 atoms): 15 s on one shared H100.", "rev-vdW-DF2 force constants of an adsorbate by finite differences in our DFT code (68 atoms): 285 s on 16 vCPUs (AMD EPYC)."]}